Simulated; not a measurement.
{"formula": "K2Ag2Au", "space_group": "Immm", "property": "Bader charges", "method": {"name": "r²SCAN, with Bader's analysis of the density", "program": "our DFT code", "known_error": "In our tests on over 100 crystals, our DFT code's and VASP's mean charges of an element differed by 0.01 e in the median, and by about 0.3 e at most, in perchlorates, where our DFT code's match a calculation with all the electrons."}, "notes": ["A Bader charge is not an oxidation state: in a salt it's usually smaller, and in an alloy it also counts how the atoms share the space.", "Our own script averages the atoms' charges, and gives any maximum of the density on a bond between two like atoms of a non-metal or metalloid to those atoms.", "Electrons between the atoms, as in an electride, count as an atom's unless the density has a maximum there.", "The values leave out spin–orbit coupling."], "values": {"mean_charges_e": {"K": 0.73, "Ag": -0.35, "Au": -0.77}, "mean_basin_volumes_Å3": {"K": 22.6, "Ag": 29.5, "Au": 36.3}}, "structure": {"cell": {"a": 4.911, "b": 5.569, "c": 10.282}, "sites": [["K", "4i", 0, 0, 0.3047], ["Ag", "4g", 0, 0.2523, 0], ["Au", "2b", 0, 0.5, 0.5]], "relaxed_in": "r²SCAN", "starting_structure": "a calculated one from the Open Quantum Materials Database"}, "ground_state": {"method": "r²SCAN", "program": "our DFT code", "energy_above_hull_meV_per_atom": 18, "magnetic_order": "none"}, "run_times": {"this_property": ["Our DFT code, r²SCAN single point with Bader charges (5 atoms, 600 k-points): 23 s on 4 vCPUs (Intel Xeon)."]}}